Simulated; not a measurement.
{"formula": "SrY2Ru", "space_group": "P4/mmm", "property": "Bader charges", "method": {"name": "r²SCAN, with Bader's analysis of the density", "program": "our DFT code", "known_error": "In our tests on over 100 crystals, our DFT code's and VASP's mean charges of an element differed by 0.01 e in the median, and by about 0.3 e at most, in perchlorates, where our DFT code's match a calculation with all the electrons."}, "notes": ["A Bader charge is not an oxidation state: in a salt it's usually smaller, and in an alloy it also counts how the atoms share the space.", "Our own script averages the atoms' charges, and gives any maximum of the density on a bond between two like atoms of a non-metal or metalloid to those atoms.", "Electrons between the atoms, as in an electride, count as an atom's unless the density has a maximum there."], "structure": {"cell": {"a": 3.475, "c": 10.02}, "sites": [["Sr", "1a", 0, 0, 0], ["Y", "2h", 0.5, 0.5, 0.3384], ["Ru", "1b", 0, 0, 0.5]], "relaxed_in": "r²SCAN", "starting_structure": "a calculated one from the Alexandria database"}, "values": {"mean_charges_e": {"Sr": 0.79, "Y": 0.78, "Ru": -2.34}, "mean_basin_volumes_Å3": {"Sr": 28.8, "Y": 29.1, "Ru": 34.1}}, "ground_state": {"method": "r²SCAN", "program": "our DFT code", "energy_above_hull_meV_per_atom": 88, "magnetic_order": "none"}, "run_times": {"this_property": ["Our DFT code, r²SCAN single point with Bader charges (4 atoms, 1,800 k-points): 20 s on 4 vCPUs (AMD EPYC)."]}}